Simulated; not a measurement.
{"material": "amorphous Hf₇₄Al₂₆ oxide", "family": "amorphous high-κ oxides", "design": {"base": "Hf", "second": "Al", "second_percent": 26, "third": null, "third_percent": 0, "fourth": null, "fourth_percent": 0, "nitrogen": 0}, "nominal_atomic_percent": {"Al": 9.06, "Hf": 25.78, "O": 65.16}, "method": "One cell of this glass, which learned potentials quenched from the melt and DFT then relaxed. One cell's values scatter about the glass's. Springs kept the hot anions from pairing. So fast a quench leaves more disorder than a real glass has, and the composition may really crystallise or unmix. VASP then calculated the cells in r²SCAN+rVV10 at one k-point, without spin. A cell counts as relaxed if no force is over 0.15 eV/Å. A learned potential proposes how the ions follow a strain or a field, and directions in which it slides are pinned. That can leave one cell's modulus a fifth too high. The moduli are Voigt's averages, an upper bound. Neighbours are counted within 1.32 times the cation's usual distance to its three nearest anions, and their means are over the cations. The mean bond length averages each kind of bond's median. The formation energy is from the elements' crystals and molecules, whose runs had their own cutoff and k-meshes, with no correction. The electrons' responses are plain r²SCAN's. The spectrum is of independent electrons on a finer mesh, with the empty bands raised by HSE06's shift. Tauc's line is fitted where α is 30,000 to 200,000 per cm, and no gap is given where it ends well below the cells' lowest transitions. The index is at 633 nm, from ε∞ in a finite field, with that spectrum's dispersion.", "check_against_measurements": {"summary": "Against measurements on dense films and bulk glasses of oxides and oxynitrides, this method's mean error, and its root-mean-square error in a change, were: density 1% low and 5% (45 cases); Young's modulus 18% low and 21% (29 cases); index 1% high and 3% (34 cases); dielectric constant κ 3% low and 37% (76 cases); Tauc gap 13% low and 23% (31 cases, and 1 with no value). Over amorphous materials of all sorts, they were 1% high and 2% for 50 bond lengths, and 1% high and 13% for 53 coordination numbers. No formation energy or thermal conductivity was compared.", "properties": {"density": {"bar": "met", "least_change_taken_as_resolved": "12%"}, "Young's modulus": {"bar": "missed, with an error in a change of 21% (23% among films), against a bar of 11% and 64% for predicting no change", "least_change_taken_as_resolved": "26%"}, "refractive index": {"bar": "missed, with an error in a change of 4.1% among films, against a bar of 3.5% and 19% for predicting no change", "least_change_taken_as_resolved": "7%"}, "dielectric constant κ": {"bar": "missed, with an error in a change of 37% (45% among films), against a bar of 15% and 90% for predicting no change", "least_change_taken_as_resolved": "57%"}, "Tauc gap": {"bar": "missed, with an error in a change of 23%, against a bar of 9% and 39% for predicting no change", "least_change_taken_as_resolved": "26%"}, "mean bond length": {"bar": "missed, with an error in a change of 2.7% among films, against a bar of 2% and 22% for predicting no change", "least_change_taken_as_resolved": "4%"}, "mean coordination number": {"bar": "missed, with an error in a change of 13% (15% among films), against a bar of 10% and 69% for predicting no change", "least_change_taken_as_resolved": "17%"}}}, "atoms_in_the_cell": {"Al": 10, "Hf": 26, "O": 67}, "density_g_per_cm3": 8.21, "youngs_modulus_gpa": 139.558, "mean_coordination": 5.972, "mean_bond_length_angstrom": 2.045, "formation_energy_ev_per_atom": -3.587, "static_dielectric_constant": 17.192, "refractive_index": 2.016, "tauc_gap_ev": 5.595, "bulk_modulus_gpa": 113.108, "shear_modulus_gpa": 53.91, "electronic_dielectric_constant": 3.956, "hse06_gap_between_levels_at_gamma_ev": 5.22, "failures": [], "structure_from_the_learned_potential": {"cubic_cell_side_angstrom": 10.676, "positions_angstrom": {"Al": [[6.09, 9.998, 3.763], [7.953, 1.309, 4.527], [0.876, 4.346, 7.483], [0.926, 6.719, 5.167], [7.555, 10.49, 9.807], [4.412, 1.458, 4.426], [4.81, 5.264, 6.893], [10.206, 6.266, 9.321], [6.427, 7.755, 5.747], [8.975, 0.675, 1.967]], "Hf": [[5.219, 3.556, 9.356], [1.186, 1.155, 10.11], [1.09, 2.939, 1.98], [6.403, 6.979, 2.342], [4.115, 4.757, 1.68], [3.911, 7.116, 4.619], [8.887, 2.752, 10.275], [3.026, 1.348, 7.031], [6.554, 2.623, 2.078], [6.733, 7.257, 9.36], [3.012, 9.92, 2.03], [1.495, 8.947, 7.203], [9.673, 3.456, 5.233], [5.984, 10.523, 7.222], [0.82, 0.589, 4.455], [4.023, 9.466, 9.711], [9.132, 8.408, 3.63], [3.036, 6.273, 9.506], [9.757, 1.144, 7.529], [1.476, 6.994, 2.218], [10.189, 8.891, 0.102], [9.063, 5.42, 1.315], [2.324, 3.97, 4.844], [6.469, 4.431, 4.635], [7.899, 4.569, 7.647], [9.059, 8.352, 7.303]], "O": [[4.797, 7.54, 9.538], [2.389, 7.543, 5.94], [2.178, 5.944, 3.938], [4.222, 2.132, 8.518], [10.506, 8.03, 8.887], [7.039, 8.772, 2.911], [6.088, 4.033, 6.621], [0.596, 3.152, 3.988], [8.139, 3.588, 1.288], [7.219, 0.811, 2.846], [5.234, 8.785, 4.846], [10.234, 9.957, 7.102], [9.307, 9.605, 1.829], [2.058, 10.377, 5.87], [5.195, 2.879, 0.675], [9.534, 1.124, 3.671], [8.423, 2.034, 6.135], [5.458, 2.705, 3.838], [6.848, 8.549, 7.408], [5.023, 6.931, 6.521], [1.607, 0.539, 8.259], [4.488, 9.1, 1.016], [8.238, 4.951, 5.649], [4.505, 5.107, 10.477], [10.421, 2.311, 9.066], [2.703, 8.349, 3.269], [4.91, 1.147, 6.085], [0.177, 1.775, 5.995], [6.222, 6.46, 4.407], [8.611, 6.491, 8.23], [2.883, 3.64, 2.777], [4.543, 0.15, 3.262], [1.937, 2.829, 0.203], [2.48, 8.205, 8.903], [4.049, 10.082, 7.701], [7.285, 3.05, 9.028], [2.716, 10.669, 0.061], [9.83, 3.882, 7.323], [8.133, 8.81, 9.885], [10.222, 1.804, 1.086], [10.226, 10.608, 9.89], [1.692, 0.843, 2.614], [0.128, 4.724, 1.906], [2.821, 1.956, 4.912], [7.164, 6.531, 0.5], [1.265, 8.752, 1.208], [4.409, 6.561, 2.561], [0.009, 7.582, 6.42], [8.359, 6.526, 2.807], [3.747, 4.918, 8.195], [0.711, 5.024, 5.781], [9.292, 4.754, 9.942], [4.151, 4.934, 5.209], [7.868, 1.039, 0.39], [7.905, 0.374, 8.135], [10.54, 9.562, 4.353], [6.3, 5.442, 8.599], [7.944, 3.141, 3.929], [8.21, 8.027, 5.414], [10.241, 6.831, 0.428], [2.156, 3.287, 6.916], [10.667, 7.069, 3.635], [5.867, 10.306, 9.394], [7.001, 10.634, 5.217], [1.089, 5.544, 8.758], [6.07, 4.692, 2.494], [2.453, 5.975, 0.781]]}}, "structure_relaxed_by_dft": {"cubic_cell_side_angstrom": 10.656, "positions_angstrom": {"Al": [[6.076, 9.985, 3.754], [7.938, 1.303, 4.538], [0.875, 4.318, 7.487], [0.906, 6.694, 5.15], [7.552, 10.473, 9.801], [4.388, 1.461, 4.393], [4.825, 5.256, 6.91], [10.186, 6.262, 9.292], [6.406, 7.755, 5.727], [8.968, 0.672, 1.97]], "Hf": [[5.212, 3.54, 9.331], [1.197, 1.179, 10.116], [1.087, 2.965, 1.986], [6.362, 6.979, 2.318], [4.117, 4.717, 1.664], [3.899, 7.1, 4.611], [8.876, 2.758, 10.26], [3.01, 1.327, 7.004], [6.558, 2.615, 2.076], [6.721, 7.256, 9.325], [2.994, 9.889, 2.026], [1.469, 8.891, 7.194], [9.65, 3.444, 5.228], [5.975, 10.539, 7.225], [0.816, 0.593, 4.451], [4.018, 9.439, 9.696], [9.104, 8.388, 3.615], [3.041, 6.248, 9.494], [9.788, 1.126, 7.551], [1.467, 6.95, 2.209], [10.189, 8.885, 0.087], [9.026, 5.431, 1.304], [2.324, 3.963, 4.849], [6.439, 4.435, 4.618], [7.884, 4.557, 7.624], [9.022, 8.347, 7.279]], "O": [[4.784, 7.514, 9.523], [2.368, 7.506, 5.937], [2.159, 5.922, 3.937], [4.249, 2.09, 8.489], [10.509, 8.026, 8.845], [7.024, 8.762, 2.902], [6.082, 4.008, 6.608], [0.59, 3.139, 3.982], [8.155, 3.581, 1.304], [7.21, 0.801, 2.855], [5.206, 8.774, 4.821], [10.218, 9.927, 7.072], [9.295, 9.585, 1.811], [2.04, 10.344, 5.877], [5.188, 2.873, 0.675], [9.519, 1.128, 3.671], [8.428, 2.019, 6.139], [5.425, 2.714, 3.81], [6.823, 8.552, 7.391], [5.021, 6.919, 6.511], [1.569, 0.577, 8.245], [4.479, 9.043, 1.028], [8.214, 4.949, 5.63], [4.528, 5.107, 10.455], [10.431, 2.356, 9.066], [2.689, 8.32, 3.265], [4.891, 1.137, 6.045], [0.193, 1.777, 5.998], [6.195, 6.466, 4.387], [8.59, 6.492, 8.219], [2.873, 3.631, 2.789], [4.533, 0.151, 3.239], [1.967, 2.855, 0.213], [2.477, 8.185, 8.892], [4.041, 10.075, 7.697], [7.268, 3.05, 9.021], [2.712, 10.642, 0.06], [9.803, 3.884, 7.313], [8.141, 8.794, 9.845], [10.221, 1.801, 1.085], [10.202, 10.612, 9.841], [1.688, 0.842, 2.6], [0.134, 4.756, 1.908], [2.797, 1.935, 4.894], [7.155, 6.523, 0.482], [1.271, 8.72, 1.199], [4.384, 6.521, 2.565], [10.633, 7.549, 6.39], [8.317, 6.512, 2.803], [3.741, 4.887, 8.19], [0.713, 5.002, 5.781], [9.262, 4.754, 9.913], [4.152, 4.916, 5.216], [7.855, 1.047, 0.408], [7.905, 0.397, 8.14], [10.518, 9.537, 4.335], [6.271, 5.443, 8.549], [7.911, 3.123, 3.931], [8.18, 8.025, 5.396], [10.207, 6.833, 0.41], [2.161, 3.274, 6.909], [10.639, 7.056, 3.619], [5.867, 10.262, 9.395], [6.988, 10.607, 5.222], [1.084, 5.537, 8.74], [6.078, 4.689, 2.476], [2.453, 5.938, 0.775]]}}, "run_times": ["melt and quench on the learned potential PET-MAD-S 1.6, 3 runs (98 to 103 atoms): 4,711 to 4,834 s each on 4 vCPUs (AMD EPYC).", "r²SCAN+rVV10 relaxation in VASP, 6 runs (98 to 103 atoms): 224 to 600 s each on 16 vCPUs (AMD EPYC, Intel Xeon).", "r²SCAN response to a field in VASP, 4 runs (98 to 103 atoms): 670 to 1,364 s each on 16 vCPUs (AMD EPYC, Intel Xeon).", "r²SCAN+rVV10 force constants in VASP, 4 runs (98 to 103 atoms): 577 to 830 s each on 16 vCPUs (AMD EPYC).", "r²SCAN+rVV10 elastic constants in VASP, 6 runs (98 to 103 atoms): 756 to 1,258 s each on 16 vCPUs (AMD EPYC, Intel Xeon).", "HSE06 levels in VASP, 4 runs (98 to 103 atoms): 179 to 325 s each on 16 vCPUs (AMD EPYC, Intel Xeon).", "r²SCAN optical spectrum in VASP, 4 runs (98 to 103 atoms): 541 to 882 s each on 16 vCPUs (AMD EPYC, Intel Xeon).", "melt and quench on the learned potential PET-MAD-S 1.6 (with VASP's single points, to correct its pressure), 3 runs (98 to 103 atoms): 3,631 to 7,886 s each on 4 vCPUs (AMD EPYC, Intel Xeon)."]}